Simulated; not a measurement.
{"material": "amorphous Ge₀.₈Mg₀.₂O₁.₈ on GaN", "family": "amorphous insulators on GaN and silicon carbide", "design": {"channel": "GaN", "host": "Ge", "guest": "Mg", "share": 0.2, "nitrogen": 0}, "what": "one cell of amorphous Ge₀.₈Mg₀.₂O₁.₈", "formula": "Mg8Ge32O72", "method": "Quenched from the melt with the learned potential PET-MAD, which also gave the vibrations, and relaxed with its cell in r²SCAN (our DFT code). The gap with vibrations is from one snapshot, so its difference from the gap at rest is noisy. A gap is at Γ. It passes over one filled level for every 20 anions, and up to as many empty ones that are spread over fewer than ten atoms. The optical permittivity is from r²SCAN in VASP.", "check_against_measurements": {"summary": "Barriers for holes were compared with 18 photoemission values from three groups, mostly of simple oxides on GaN. A change of insulator within one group's values was 0.63 eV off, against 1.03 eV for predicting no change, but among the metal oxides alone it was hardly better than predicting no change. Barriers for electrons failed the same check (1.6 eV off, no better than no change), and oxynitrides, the interface's own dipole and the other properties are unchecked.", "properties": {"barrier for holes": {"bar": "missed, with an error in a change of 0.63 eV, where 0.5 was allowed and predicting no change gives 1.03", "least_change_taken_as_resolved": "0.65 eV"}}, "failed": {"barrier for electrons": "an error in a change of 1.63 eV, against a bar of 0.50 and 1.60 for predicting no change"}}, "known_limit": "Against 12 measured cases on GaN and SiC, ten of this method's conduction edges were within about 0.8 eV, as often high as low. MgO's was about 3 eV too low, and that of an oxide of Al and Ti 1.5 eV too high. So a change in the barrier for electrons between insulators was no better than predicting none.", "caveats": ["By our own rule, a cell is partly crystallised if its cations' strongest Bragg peak is over half a perfect crystal's. Glassy ones have 0.15 to 0.4 of it, and some lie between.", "The hybrid's gaps of these glasses can miss those of real films by about 2 eV either way. Silica's is 9.9 eV against a measured 8.9 (Afanas'ev and Stesmans, 2000), and MgO's barriers on GaN are 2.3 eV for holes and 0.1 for electrons, against a measured 1.2 and 2.8 (Supardan and colleagues, 2019)."], "quench_ps": 14.7, "partly_crystallised": false, "density_g_cm3": 3.826, "optical_permittivity_zz": 2.788, "gap_ev": {"r2scan": 3.124, "hse06": 4.293, "dielectric_dependent_pbe0": 6.177, "dielectric_dependent_pbe0_with_vibrations": 5.953}, "cations": {"Ge": {"anions_around": 4.281, "median_bond_angstrom": 1.766}, "Mg": {"anions_around": 4.875, "median_bond_angstrom": 2.063}}, "largest_force_left_ev_angstrom": 0.038, "structure_from_learned_potential": {"lattice_angstrom": [[11.734, 0.0, 0.0], [0.0, 11.734, 0.0], [0.0, 0.0, 11.734]], "sites_fractional": [["O", 0.8197, 0.9355, 0.7688], ["Ge", 0.271, 0.9839, 0.2323], ["Ge", 0.0376, 0.4351, 0.636], ["Ge", 0.9407, 0.8637, 0.7267], ["Ge", 0.5331, 0.8617, 0.9553], ["O", 0.2187, 0.4631, 0.3228], ["O", 0.9766, 0.349, 0.9231], ["O", 0.3957, 0.1384, 0.5704], ["Ge", 0.3635, 0.7699, 0.3614], ["O", 0.4274, 0.8526, 0.4734], ["O", 0.0609, 0.609, 0.6794], ["Mg", 0.0725, 0.3719, 0.3443], ["Ge", 0.4934, 0.2302, 0.8275], ["O", 0.8124, 0.9425, 0.0825], ["O", 0.4964, 0.576, 0.6328], ["O", 0.9211, 0.5138, 0.5655], ["O", 0.9649, 0.2997, 0.6409], ["O", 0.7957, 0.0862, 0.3103], ["O", 0.0255, 0.11, 0.492], ["Ge", 0.1026, 0.6738, 0.8065], ["Ge", 0.1178, 0.1634, 0.1462], ["Ge", 0.6297, 0.6423, 0.6493], ["Ge", 0.4518, 0.4305, 0.2671], ["Ge", 0.2112, 0.5459, 0.4592], ["O", 0.9785, 0.1965, 0.1141], ["O", 0.1697, 0.2509, 0.2603], ["Mg", 0.2689, 0.3325, 0.671], ["O", 0.5404, 0.9836, 0.5819], ["O", 0.5559, 0.7162, 0.932], ["Ge", 0.1602, 0.1057, 0.5509], ["O", 0.1117, 0.4336, 0.4999], ["Ge", 0.0477, 0.465, 0.9857], ["O", 0.4584, 0.7431, 0.2483], ["O", 0.7026, 0.5772, 0.5374], ["O", 0.5695, 0.3983, 0.175], ["O", 0.3243, 0.6422, 0.4178], ["Mg", 0.7767, 0.9907, 0.9217], ["O", 0.1402, 0.4063, 0.7351], ["Mg", 0.7802, 0.0978, 0.1502], ["O", 0.9441, 0.5418, 0.0606], ["Ge", 0.2937, 0.8738, 0.8269], ["O", 0.6945, 0.7366, 0.1795], ["Ge", 0.9295, 0.2259, 0.5185], ["Ge", 0.467, 0.4728, 0.5296], ["O", 0.8018, 0.1538, 0.9833], ["O", 0.504, 0.5044, 0.3843], ["O", 0.9258, 0.3122, 0.3985], ["O", 0.3485, 0.0859, 0.3209], ["Ge", 0.9963, 0.6119, 0.1837], ["Ge", 0.2224, 0.5123, 0.1793], ["O", 0.7307, 0.9414, 0.5044], ["O", 0.693, 0.531, 0.007], ["O", 0.582, 0.2862, 0.9382], ["O", 0.1096, 0.6598, 0.4679], ["O", 0.4121, 0.2974, 0.3288], ["Ge", 0.5543, 0.2727, 0.0833], ["O", 0.7402, 0.5362, 0.3146], ["O", 0.7924, 0.7491, 0.9585], ["O", 0.9989, 0.1112, 0.8769], ["O", 0.9294, 0.7447, 0.1782], ["O", 0.1314, 0.0291, 0.2098], ["O", 0.2415, 0.9855, 0.5199], ["O", 0.6018, 0.1512, 0.4449], ["O", 0.3709, 0.5046, 0.1646], ["O", 0.7055, 0.6173, 0.7735], ["O", 0.6177, 0.7894, 0.623], ["O", 0.5738, 0.9437, 0.3258], ["Ge", 0.3852, 0.9815, 0.5769], ["Ge", 0.5347, 0.1956, 0.5769], ["Ge", 0.2875, 0.2211, 0.3528], ["O", 0.8018, 0.1586, 0.5513], ["O", 0.6189, 0.1651, 0.161], ["O", 0.4171, 0.1151, 0.8969], ["O", 0.3178, 0.4583, 0.5433], ["O", 0.1517, 0.4161, 0.0865], ["O", 0.633, 0.7541, 0.3909], ["Ge", 0.6874, 0.6452, 0.92], ["Ge", 0.5936, 0.8727, 0.4839], ["Ge", 0.8135, 0.7961, 0.0988], ["Mg", 0.6606, 0.9371, 0.7056], ["O", 0.2583, 0.8536, 0.2954], ["O", 0.1207, 0.5695, 0.9103], ["O", 0.3987, 0.3195, 0.7667], ["O", 0.9179, 0.7814, 0.6062], ["O", 0.5626, 0.9048, 0.097], ["O", 0.3855, 0.8635, 0.9409], ["O", 0.585, 0.1709, 0.7185], ["O", 0.988, 0.5053, 0.2851], ["O", 0.2199, 0.2326, 0.4835], ["O", 0.3506, 0.0092, 0.1095], ["Ge", 0.3424, 0.1319, 0.0225], ["Ge", 0.9353, 0.2126, 0.966], ["Ge", 0.1067, 0.0591, 0.7919], ["Mg", 0.6774, 0.5413, 0.1644], ["O", 0.2345, 0.7423, 0.7934], ["O", 0.1782, 0.152, 0.6947], ["O", 0.1467, 0.6398, 0.169], ["O", 0.5342, 0.3433, 0.5569], ["O", 0.2002, 0.9811, 0.877], ["O", 0.0479, 0.9659, 0.6916], ["Ge", 0.5797, 0.8283, 0.2257], ["Ge", 0.7413, 0.0775, 0.4421], ["O", 0.1983, 0.1744, 0.0214], ["O", 0.6184, 0.9477, 0.8704], ["Ge", 0.7376, 0.6496, 0.4111], ["Mg", 0.8726, 0.4714, 0.4012], ["Ge", 0.9778, 0.6577, 0.5447], ["Mg", 0.5313, 0.1065, 0.2936], ["O", 0.371, 0.9212, 0.7112], ["O", 0.0021, 0.781, 0.8374], ["O", 0.8841, 0.6746, 0.4182], ["O", 0.4059, 0.2457, 0.0984]]}, "structure_after_r2scan": {"lattice_angstrom": [[12.218, 0.062, -0.16], [0.062, 11.39, 0.149], [-0.16, 0.149, 11.45]], "sites_fractional": [["O", 0.8272, 0.947, 0.7658], ["Ge", 0.2648, 0.9754, 0.2211], ["Ge", 0.033, 0.4315, 0.6528], ["Ge", 0.946, 0.8763, 0.727], ["Ge", 0.5413, 0.8571, 0.9498], ["O", 0.2129, 0.4644, 0.3342], ["O", 0.9667, 0.3619, 0.9123], ["O", 0.3886, 0.147, 0.521], ["Ge", 0.3613, 0.7639, 0.3572], ["O", 0.4247, 0.8547, 0.4657], ["O", 0.0574, 0.6149, 0.6868], ["Mg", 0.0851, 0.3543, 0.3637], ["Ge", 0.4859, 0.2273, 0.818], ["O", 0.8034, 0.9405, 0.0873], ["O", 0.4938, 0.5805, 0.6323], ["O", 0.9245, 0.512, 0.5719], ["O", 0.9691, 0.289, 0.6553], ["O", 0.8066, 0.0829, 0.316], ["O", 0.0122, 0.0963, 0.5026], ["Ge", 0.107, 0.6872, 0.8091], ["Ge", 0.1384, 0.1829, 0.1357], ["Ge", 0.623, 0.6427, 0.653], ["Ge", 0.44, 0.427, 0.2665], ["Ge", 0.2053, 0.5478, 0.4688], ["O", 0.0013, 0.2165, 0.1106], ["O", 0.1948, 0.2555, 0.2565], ["Mg", 0.2516, 0.3406, 0.6802], ["O", 0.528, 0.9975, 0.569], ["O", 0.5677, 0.706, 0.9479], ["Ge", 0.1465, 0.0956, 0.5529], ["O", 0.1178, 0.429, 0.5249], ["Ge", 0.0513, 0.4697, 0.975], ["O", 0.4582, 0.7402, 0.249], ["O", 0.7012, 0.5771, 0.5484], ["O", 0.5527, 0.4035, 0.1716], ["O", 0.3165, 0.6464, 0.4357], ["Mg", 0.7791, 0.9917, 0.9217], ["O", 0.1297, 0.4055, 0.7632], ["Mg", 0.7852, 0.0994, 0.1526], ["O", 0.9521, 0.5497, 0.0486], ["Ge", 0.302, 0.8794, 0.8179], ["O", 0.6898, 0.7311, 0.1815], ["Ge", 0.9266, 0.22, 0.5289], ["Ge", 0.456, 0.4739, 0.5322], ["O", 0.8182, 0.1551, 0.9836], ["O", 0.4877, 0.51, 0.3824], ["O", 0.9356, 0.31, 0.4064], ["O", 0.3483, 0.0703, 0.3107], ["Ge", 0.9972, 0.6096, 0.1812], ["Ge", 0.2111, 0.5073, 0.1835], ["O", 0.7177, 0.9511, 0.5151], ["O", 0.7045, 0.5141, 0.0188], ["O", 0.5699, 0.2934, 0.9288], ["O", 0.1016, 0.6605, 0.4671], ["O", 0.4116, 0.2902, 0.3347], ["Ge", 0.5589, 0.2748, 0.0787], ["O", 0.739, 0.5275, 0.3241], ["O", 0.7938, 0.7421, 0.9619], ["O", 0.0171, 0.1133, 0.8905], ["O", 0.9222, 0.7407, 0.1881], ["O", 0.1364, 0.0366, 0.1927], ["O", 0.2342, 0.9831, 0.5105], ["O", 0.604, 0.1614, 0.4284], ["O", 0.3524, 0.4975, 0.1629], ["O", 0.7006, 0.6114, 0.7785], ["O", 0.6089, 0.7954, 0.6249], ["O", 0.5721, 0.9481, 0.322], ["Ge", 0.3777, 0.9821, 0.5557], ["Ge", 0.528, 0.1911, 0.558], ["Ge", 0.2979, 0.2034, 0.3695], ["O", 0.796, 0.1675, 0.5544], ["O", 0.6395, 0.1769, 0.1607], ["O", 0.4259, 0.1052, 0.8947], ["O", 0.3145, 0.4567, 0.5535], ["O", 0.1455, 0.4103, 0.0851], ["O", 0.6339, 0.7557, 0.3922], ["Ge", 0.6936, 0.6339, 0.9285], ["Ge", 0.5882, 0.8805, 0.4797], ["Ge", 0.8083, 0.7903, 0.1055], ["Mg", 0.6693, 0.9457, 0.6974], ["O", 0.2526, 0.8402, 0.2873], ["O", 0.1327, 0.5833, 0.9195], ["O", 0.3874, 0.3161, 0.76], ["O", 0.9262, 0.7953, 0.6022], ["O", 0.559, 0.9078, 0.0942], ["O", 0.4009, 0.8461, 0.9223], ["O", 0.5687, 0.1638, 0.7085], ["O", 0.9937, 0.497, 0.2847], ["O", 0.1942, 0.2235, 0.4706], ["O", 0.3422, 0.9838, 0.0961], ["Ge", 0.3511, 0.1181, 0.0194], ["Ge", 0.9435, 0.2197, 0.9655], ["Ge", 0.1181, 0.0669, 0.8014], ["Mg", 0.6676, 0.5363, 0.1742], ["O", 0.2308, 0.7553, 0.7764], ["O", 0.1819, 0.1561, 0.693], ["O", 0.1407, 0.6412, 0.1704], ["O", 0.5309, 0.3451, 0.5578], ["O", 0.2167, 0.9855, 0.8822], ["O", 0.0573, 0.9741, 0.6982], ["Ge", 0.5776, 0.8249, 0.2264], ["Ge", 0.738, 0.087, 0.4401], ["O", 0.222, 0.1888, 0.0125], ["O", 0.628, 0.9425, 0.8652], ["Ge", 0.7364, 0.6459, 0.4179], ["Mg", 0.8815, 0.4716, 0.3981], ["Ge", 0.9774, 0.6615, 0.5475], ["Mg", 0.523, 0.1139, 0.2718], ["O", 0.3681, 0.9438, 0.7021], ["O", 0.0067, 0.7918, 0.8443], ["O", 0.8773, 0.6725, 0.4225], ["O", 0.4316, 0.2066, 0.1153]]}, "run_times": ["r²SCAN and HSE06 on the channel's crystal in our DFT code (4 atoms): 11 s on 16 vCPUs (Intel Xeon).", "melt, quench and vibrations of the glass with PET-MAD, 6 runs (112 atoms): 919 to 2,977 s each on 4 vCPUs (AMD EPYC, Intel Xeon).", "r²SCAN relaxation of the glass in our DFT code, 6 runs (112 atoms): 230 to 579 s each on 16 vCPUs (AMD EPYC, Intel Xeon).", "levels of the glass in our DFT code, once with HSE06 and twice with dielectric-dependent PBE0, 6 runs (112 atoms): 541 to 1,096 s each on 16 vCPUs (Intel Xeon).", "melt and quench of the insulator on the channel with PET-MAD, 10 runs (303 atoms): 1,066 to 5,552 s each on 16 vCPUs (AMD EPYC, Intel Xeon).", "r²SCAN relaxation of the stack in our DFT code, 10 runs (393 atoms): 546 to 1,120 s each on 16 vCPUs (Intel Xeon)."]}